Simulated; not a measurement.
{"formula": "Ti4ON3", "space_group": "Pm-3m", "property": "a calculation that gave no result", "of": {"calculation": "a core-hole calculation", "settings": {"element": "N", "functional": "hse06"}}, "method": {"name": "a core-hole calculation in HSE06, for the crystal as relaxed in r²SCAN", "program": "dft"}, "structure": {"cell": {"a": 4.238}, "sites": [["Ti", "1a", 0, 0, 0], ["Ti", "3c", 0, 0.5, 0.5], ["O", "1b", 0.5, 0.5, 0.5], ["N", "3d", 0.5, 0, 0]], "relaxed_in": "r²SCAN", "starting_structure": "an ordered model of a disordered alloy, made by putting other elements into a structure from the Materials Project or the Crystallography Open Database and relaxing it with the learned potential PET-OMat"}, "ground_state": {"method": "r²SCAN", "program": "dft", "energy_above_hull_meV_per_atom": 59, "magnetic_order": "none"}, "notes_on_the_results": {"notes": ["The DFT code gave no binding energy, since with the hole the supercell's moments or occupations changed by more than it allows for a hole."]}, "run_times": {"this_calculation": ["HSE06 single point (8 atoms, 432 k-points): 38 s on 16 vCPUs (AMD EPYC).", "HSE06 ΔSCF core-level binding energy from a ground state and a spin-polarised core-hole run, with its final state rejected (64 atoms, 54 k-points): 87 min on 32 vCPUs (AMD EPYC).", "Together these used 47 vCPU-hours."]}}